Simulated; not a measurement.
{"formula": "CoFe2F8", "space_group": "I-42m", "property": "electric field gradients and quadrupole couplings", "method": {"name": "r²SCAN+U (U = 2.3 eV on Co and 2.5 eV on Fe)", "program": "dft", "known_error": "In our tests on 74 crystals, none a known magnet or with a U, 83 quadrupole couplings lay typically 10% from the measured ones, but small ones can be far off, and in four salts with nearly degenerate d orbitals Fe's Mössbauer splittings were mostly 1.6 to 3 times too large."}, "notes": ["The gradients are for atoms at rest. Vzz is the tensor's principal value of largest size. A coupling is the size of eQVzz/h, for the isotope's tabulated quadrupole moment Q (Stone, IAEA, INDC(NDS)-0833, 2021). A site's number counts its element's sites in the structure's order.", "The gradients are those of the magnetic state, whose order, uneven filling of the orbitals or slight distortion can give a site a gradient or an asymmetry that the structure's symmetry forbids. Where it makes a site's atoms differ, the largest is given. An NQR line leaves out the hyperfine field of that order, which would split it.", "The remaining notes are on the crystal's structure and ground state.", "In our tests on five chlorides and bromides, the gap in r²SCAN with a U was up to 1.5 eV too narrow. We have tested no fluoride, whose gap may be several eV too narrow.", "r²SCAN+U can choose the wrong magnetic order, or give one to a crystal that really has none."], "caution": "The crystal's structure or ground state is in some doubt; see the notes after the results.", "values": {"sites": {"Co": {"Vzz_1e21_V_per_m2": 4.57, "asymmetry": 0.0, "Vzz_axis": "along c", "isotope": "59Co", "quadrupole_coupling_size_MHz": 46.4, "highest_NQR_line_MHz": 9.95}, "Fe": {"Vzz_1e21_V_per_m2": -2.22, "asymmetry": 0.73}, "F1": {"Vzz_1e21_V_per_m2": 9.79, "asymmetry": 0.58}, "F2": {"Vzz_1e21_V_per_m2": 13.0, "asymmetry": 0.05}}}, "structure": {"cell": {"a": 4.654, "c": 11.255}, "sites": [["Co", "2a", 0, 0, 0], ["Fe", "4e", 0, 0, 0.3227], ["F", "8i", 0.2052, 0.2052, 0.1904], ["F", "8i", 0.223, 0.223, 0.4289]], "relaxed_in": "r²SCAN+U (U = 2.3 eV on Co and 2.5 eV on Fe)", "starting_structure": "a calculated one from the Open Quantum Materials Database"}, "ground_state": {"method": "r²SCAN+U", "program": "dft", "energy_above_hull_meV_per_atom": 68, "magnetic_order": "antiferromagnetic"}, "notes_on_the_results": {"notes": ["By Löwdin's projections, Co's d orbitals hold 7.15 electrons, and dxy + dx²−y² − (dxz + dyz)/2 − dz² is +0.03, with z along the axis of Vzz. These counts move charge from anions to cations, so they compare only between sites with like neighbours, and to about 0.03 electron. A positive imbalance makes Vzz more positive, but uneven p orbitals, which aren't counted, often outweigh it.", "The remaining notes are on the crystal's structure and ground state.", "The crystal's relaxation began in space group I-4 with 11 atoms in the primitive cell, and ended within 0.03 Å of the higher symmetry of space group I-42m.", "The electrons with a U may settle in several states, and this is the lowest that a search found in this cell."]}, "run_times": {"this_property": ["r²SCAN+U single point with electric field gradients (22 atoms, 192 k-points, spin-polarised): 25 s on 16 vCPUs (Intel Xeon).", "r²SCAN+U single point (22 atoms, 192 k-points, spin-polarised): 26 s on 16 vCPUs (Intel Xeon).", "Together these used 14 vCPU-minutes."]}}